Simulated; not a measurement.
{"formula": "EuPdTl2", "space_group": "Cmcm", "property": "electric field gradients and quadrupole couplings", "method": {"name": "r²SCAN", "program": "our DFT code", "known_error": "In our tests on 74 crystals, none a known magnet or with a U, 83 quadrupole couplings lay typically 10% from the measured ones, but small ones can be far off, and in four salts with nearly degenerate d orbitals Fe's Mössbauer splittings were mostly 1.6 to 3 times too large."}, "notes": ["The gradients are for atoms at rest. Vzz is the tensor's principal value of largest size. A coupling is the size of eQVzz/h, for the isotope's tabulated quadrupole moment Q (Stone, IAEA, INDC(NDS)-0833, 2021).", "Spin–orbit coupling is left out, which can move the gradients at and beside Eu and Tl. In our tests it moved some heavy elements' by next to nothing, and Bi's in Bi₂Se₃ by over half.", "The gradient at Pd is what is left of large parts that cancel. In our repeats of gradients over 0.3 × 10²¹ V/m² that passed our other checks, our DFT code's and VASP's sizes differed by over a quarter at 3 of 36 sites of Pd and 12 of 55 of Pt.", "We haven't compared a gradient at Eu with measurement, so the known error doesn't cover it.", "We haven't compared a gradient at Tl with measurement, so the known error doesn't cover it.", "The gradients are those of the magnetic state, whose order, uneven filling of the orbitals or slight distortion can give a site a gradient or an asymmetry that the structure's symmetry forbids. Where it makes a site's atoms differ, the largest is given. An NQR line leaves out the hyperfine field of that order, which would split it.", "The remaining notes are on the crystal's structure and ground state.", "r²SCAN puts Eu's filled 4f levels too high, which narrows the gap of a compound of divalent Eu or closes it, and its volume can be 5% too small.", "r²SCAN can choose the wrong magnetic order in a metal."], "caution": "Some of these results are doubtful; see the notes after them.", "structure": {"cell": {"a": 4.473, "b": 10.915, "c": 8.168}, "sites": [["Eu", "4c", 0, 0.0676, 0.25], ["Pd", "4c", 0, 0.7834, 0.25], ["Tl", "8f", 0, 0.3562, 0.0497]], "relaxed_in": "r²SCAN", "starting_structure": "a measured one from the Crystallography Open Database"}, "values": {"sites": {"Eu": {"Vzz_1e21_V_per_m2": 8.76, "asymmetry": 0.57, "Vzz_axis": "along c", "isotope": "151Eu", "quadrupole_coupling_size_MHz": 191, "highest_NQR_line_MHz": 54.3}, "Pd": {"Vzz_1e21_V_per_m2": 5.46, "asymmetry": 0.05, "isotope": "105Pd", "quadrupole_coupling_size_MHz": 87.1, "highest_NQR_line_MHz": 26.1}, "Tl": {"Vzz_1e21_V_per_m2": 15.1, "asymmetry": 0.56}}}, "ground_state": {"method": "r²SCAN", "program": "our DFT code", "energy_above_hull_meV_per_atom": 0, "magnetic_order": "ferromagnetic", "kind_of_order_is_decided_in_this_method": false}, "notes_on_the_results": {"notes": ["At Pd and Tl, a coarser mesh of k-points may change the gradient by up to a quarter, or by 0.04 × 10²¹ V/m² where it is small.", "The remaining notes are on the crystal's structure and ground state.", "The magnetic order is undecided, since the lowest states are too close to rank with confidence."]}, "run_times": {"this_property": ["Our DFT code, r²SCAN single point with electric field gradients, 2 runs (8 atoms, spin-polarised): 72 s (960 k-points) and 2.4 min (1,920 k-points) on 16 vCPUs (AMD EPYC)."]}}